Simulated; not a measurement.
{"formula": "Rb4KMg3F12", "space_group": "Im-3m", "property": "relaxed structure and formation energy", "method": {"name": "r²SCAN", "program": "dft", "known_error": "On oxides and halides in our tests, it missed measured formation enthalpies by 0.07 eV per atom and volumes by 1% on average. Its competing phases and elements may have used any of our builds. Put on one zero, their energies agreed within 0.13 meV per atom in nine of ten, but about one magnetic run in fifty ended in another state."}, "notes": ["A learned potential took the relaxation's first steps, and DFT finished it. No distortion of lower symmetry was looked for, except any that an order of spins or orbitals brings, so the crystal may be unstable against one.", "The hull is built from a list of measured and predicted phases of these elements, in the same method. Most of those were relaxed by a learned potential and then loosely by DFT, which in a few left the potential's cell as it was.", "The states at the Fermi level are averaged over about 0.1 eV.", "A label such as F1 counts that element's sites, in the structure's order.", "The formation energy is relative to bcc Rb, bcc K, hcp Mg and F₂ molecules.", "Our list of phases has no other structure of this formula, so none was compared.", "Without a U, r²SCAN can turn an insulating oxide or halide with moments into a metal.", "r²SCAN can give a metal moments that are too large, or that the real one lacks, and can choose the wrong order."], "caution": "Some of these results are doubtful; see the notes after them.", "structure": {"cell": {"a": 8.521}, "sites": [["Rb", "8c", 0.25, 0.25, 0.25], ["K", "2a", 0, 0, 0], ["Mg", "6b", 0, 0.5, 0.5], ["F", "12d", 0.25, 0, 0.5], ["F", "12e", 0.2817, 0, 0]], "relaxed_in": "r²SCAN", "before_relaxation": {"source": "a calculated one from the Alexandria database", "space_group": "Im-3m", "cell": {"a": 8.676}, "sites": [["Rb", "8c", 0.25, 0.25, 0.25], ["K", "2a", 0, 0, 0], ["Mg", "6b", 0, 0.5, 0.5], ["F", "12d", 0.25, 0, 0.5], ["F", "12e", 0.2824, 0, 0]]}}, "values": {"formation_energy_eV_per_atom": -3.191, "energy_above_hull_meV_per_atom": 74, "cohesive_energy_eV_per_atom": 4.17, "band_gap_eV": 0.0, "states_at_fermi_level_per_eV_per_atom": 0.66, "unenhanced_sommerfeld_coefficient_mJ_per_K2_per_mol_of_atoms": 1.57, "density_g_per_cm3": 3.66, "volume_Å3_per_atom": 15.47, "magnetic_order": "ferromagnetic", "kind_of_order_is_decided_in_this_method": false, "net_moment_μB_per_formula_unit": 1.0, "dimensions_of_bonding": 3, "is_polar": false, "nearest_neighbours_Å": {"Mg–F": 1.86, "K–F": 2.4, "Rb–F": 3.01}, "neighbours": {"Rb": "12 F (6 at 3.01 and 6 at 3.02 Å) [RbF₁₂ cuboctahedron]", "K": "6 F at 2.40 Å [KF₆ octahedron]", "Mg": "6 F (2 at 1.86 and 4 at 2.13 Å, the nearest two 180° apart) [MgF₆ octahedron, uneven bonds]", "F1": "2 Mg at 2.13 Å (180° apart) and 4 Rb at 3.01 Å", "F2": "1 Mg at 1.86 Å, 1 K at 2.40 Å and 4 Rb at 3.02 Å"}, "shortest_distances_of_other_pairs_Å": {"Rb–K": 3.69, "Rb–Mg": 3.69}, "lowest_mixture_of_other_formulas": [{"formula": "Rb3Mg2F7", "space_group": "I4/mmm", "share_of_atoms": 0.6, "formation_energy_eV_per_atom": -3.44, "structure_is_from": "Alexandria"}, {"formula": "KMgF3", "space_group": "Pm-3m", "share_of_atoms": 0.25, "formation_energy_eV_per_atom": -3.577, "structure_is_from": "the Materials Project"}, {"formula": "RbF2", "space_group": "I4/mmm", "share_of_atoms": 0.15, "formation_energy_eV_per_atom": -2.038, "structure_is_from": "Alexandria"}], "energy_above_that_mixture_meV_per_atom": 74}, "notes_on_the_results": {"notes": ["Through its 6 F, Mg shares corners with 4 Mg (Mg–F–Mg 180°). That count leaves out Rb and K.", "The magnetic order is undecided, since the lowest states are too close to rank with confidence.", "Its Fermi level lies less than 0.1 eV below a gap of about 7.8 eV, with 1 hole between them for every 20 atoms. A functional without exact exchange, or a high symmetry, can spread out a carrier that the real crystal traps."]}, "run_times": {"relaxation_and_ground_state": ["The learned potential PET-MAD, first guess at the structure, which DFT may not use (20 atoms): 13 s on 4 vCPUs (Intel Xeon).", "r²SCAN single point, 7 runs (20 atoms): from 14 s (5×5×5 k-mesh, light settings) to 26 s (5×5×5 k-mesh, spin-polarised, light settings) on 4 vCPUs (Intel Xeon), summing to 2.1 min.", "r²SCAN single point, 5 runs (spin-polarised): from 8 s to 42 s (both of those: 20 atoms, 5×5×5 k-mesh, light settings) on 16 vCPUs (Intel Xeon), summing to 80 s.", "r²SCAN relaxation (20 atoms, 5×5×5 k-mesh, spin-polarised, 4 steps): 8 s on 16 vCPUs (Intel Xeon).", "r²SCAN single point with band energies, 2 runs (20 atoms, 7×7×7 k-mesh, spin-polarised): 6 s (bands at 11 k-points) and 51 s (bands at 47 k-points) on 16 vCPUs.", "Together these used 48 vCPU-minutes."]}}